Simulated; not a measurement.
{"formula": "HfZrFeSi2", "space_group": "C2/m", "property": "orbital make-up of the electronic states", "method": {"name": "r²SCAN, with Löwdin's projections of the states", "program": "our DFT code", "known_error": "In our tests on 61 crystals, our DFT code and VASP agreed within 0.05 eV on a centre and 1 point on a share nine times in ten, but another choice of orbitals often changes a share by 10 to 60% of itself, and typically moves a centre by 0.1 eV, or by 0.3 for an early metal's d and 0.7 for a metal's p."}, "notes": ["Our DFT code projects the states on free atoms' orbitals, made orthogonal by Löwdin's method, and our own script averages over energy, so counts and shares are approximate.", "A shell's centre is the mean energy of the middle 80% of its filled states, over all its element's atoms, and its marks are the means around their 10% and 90% points. Its count includes its share of the bonds, so a formally empty shell has one too.", "Energies are from the Fermi level, and states are counted down to −12 eV, or −17 for Hf 5d, Zr 4d and Si 3p. A shell may have gaps between its marks, so its centre is a mean and needn't be a level. Weight in a distant band can pull a mark far out, and the centre too.", "Densities of states are of both spins, and are converged to about 5%, except beside narrow peaks and in dips. Those at the Fermi level are averaged over about 0.1 eV, so beside a steep edge they take in its tail.", "The rest of the states lies in shells that aren't named, such as most elements' outer s, or in no orbital, as between the atoms. Most metals' empty p shells aren't projected on, so their neighbours' counts and shares take in part of that weight.", "These states are calculated without spin–orbit coupling, which would split Hf 5d.", "The remaining notes are on the crystal's structure and ground state.", "r²SCAN puts the magnetic metals Cr, Fe and Co too low in energy beside many of their compounds, so one that has been made can seem unstable, most of all where that element is among its competing phases.", "r²SCAN can give a metal moments that are too large, or that the real one lacks, and can choose the wrong order."], "structure": {"cell": {"a": 9.849, "b": 3.888, "c": 9.477, "beta": 118.39}, "sites": [["Hf", "4i", 0.0028, 0, 0.3276], ["Zr", "4i", 0.1886, 0, 0.1009], ["Fe", "4i", 0.2784, 0, 0.6289], ["Si", "4i", 0.3558, 0, 0.4298], ["Si", "4i", 0.4873, 0, 0.1227]], "relaxed_in": "r²SCAN", "starting_structure": "a calculated one from the Open Quantum Materials Database"}, "values": {"filled_shells": {"Hf 5d": {"electrons_per_atom": 3.2, "centre_eV": -2.76, "lower_mark_eV": -7.2, "upper_mark_eV": -0.6}, "Zr 4d": {"electrons_per_atom": 3.2, "centre_eV": -2.01, "lower_mark_eV": -5.9, "upper_mark_eV": -0.4}, "Fe 3d": {"electrons_per_atom": 6.9, "centre_eV": -2.18, "lower_mark_eV": -4.1, "upper_mark_eV": -0.6}, "Si 3p": {"electrons_per_atom": 3.0, "centre_eV": -3.57, "lower_mark_eV": -6.6, "upper_mark_eV": -1.5}}, "states_at_the_fermi_level_per_eV_per_atom": 0.46, "mean_states_per_eV_per_atom_in_ranges_from_the_fermi_level": {"−1.5 to 0 eV": 0.75, "−0.3 to 0 eV": 0.45, "0 to 0.3 eV": 0.46, "0 to 1.5 eV": 0.49}, "shares_at_the_fermi_level_percent": {"Fe 3d": 38, "Zr 4d": 26, "Hf 5d": 20, "Si 3p": 9, "the rest": 7}, "states_at_the_fermi_level_per_eV_per_atom_of_its_element": {"Hf 5d": 0.46, "Zr 4d": 0.6, "Fe 3d": 0.87, "Si 3p": 0.099}}, "ground_state": {"method": "r²SCAN", "program": "our DFT code", "energy_above_hull_meV_per_atom": 21, "magnetic_order": "antiferromagnetic"}, "notes_on_the_results": {"notes": ["Within 1.5 eV of the Fermi level the density of states, per eV and atom and averaged over about 0.1 eV, is highest (0.99) at −1.40 eV. Within 1.5 eV of the Fermi level it is lowest (0.36) at the upper end of that range."]}, "run_times": {"this_property": ["Our DFT code, r²SCAN single point with density of states (20 atoms, 175 k-points, 1,040-point k-mesh for the density of states, spin-polarised): 3.9 min on 16 vCPUs (AMD EPYC)."]}}